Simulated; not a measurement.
{"formula": "V3Si", "space_group": "Pm-3n", "property": "the elastic constants, and the bulk, shear and Young's moduli", "method": {"name": "small strains, starting from the crystal as relaxed in MS2", "program": "VASP 6.6.1", "run_in": "MS2", "as_run": ["VASP strained the relaxed crystal, in MS2."], "in_general": "The cell is strained slightly along each independent direction, its atoms are relaxed, and the elastic constants are read from the stresses, in the ground state's own method and magnetic order. The moduli are Hill's means for a dense polycrystal at 0 K. They say how a perfect crystal gives at first, and nothing of when it yields or breaks. Our DFT code, VASP or ABINIT gives the forces and stresses, and our own scripts fit the constants to them. Outside our DFT code they also relax the atoms, and they correct VASP's stress for its cutoff."}, "notes": ["VASP strained the relaxed crystal, in MS2."], "caution": "Some of these results are doubtful; see the notes after them.", "structure": {"cell": {"a": 4.673}, "sites": [["V", "6c", 0.25, 0, 0.5], ["Si", "2a", 0, 0, 0]], "relaxed_in": "MS2", "starting_structure": "a measured one from the Crystallography Open Database"}, "values": {"bulk_modulus_in_GPa": null, "shear_modulus_in_GPa": null, "Young's_modulus_in_GPa": null}, "notes_on_the_results": {"notes": ["Stiffness: no reliable result. A strained cell lies 0.8 meV per atom lower than it would if its stress were linear in the strain, so the stresses give no reliable elastic constants. That can happen where a strain lets an open shell's orbitals or spins settle into another state, or where the crystal is near an instability.", "A linear fit to the stresses all the same gives, in GPa, C₁₁ = 348, C₁₂ = 138, C₄₄ = 69.1 (atoms relaxed under strains of about 2%). Hill's mean of those gives a bulk modulus of 208 GPa and a shear modulus of 81.8 GPa. These numbers may be far off, and don't count as results."]}, "run_times": {"this_calculation": ["The learned potential PET-OMat, finite-difference Hessian to precondition DFT's relaxation, 3 runs (8 atoms): 1 to 9 s each on 4 vCPUs (AMD EPYC), summing to 19 s.", "VASP, MS2 relaxation in a fixed cell for the elastic constants, 2 runs (8 atoms, 15×15×15 k-mesh, spin-polarised): 70 min (4 steps) and 81 min (6 steps) on 32 vCPUs (AMD EPYC).", "VASP, MS2 relaxation in a fixed cell for the elastic constants (8 atoms, 15×15×15 k-mesh, spin-polarised, 1 step): 6.3 min on 16 vCPUs (AMD EPYC).", "Together these used 82 vCPU-hours."]}}